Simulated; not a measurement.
{"formula": "MnRh5Al4", "space_group": "P4/mmm", "property": "magnetic ground state among collinear orders", "method": {"name": "r²SCAN", "program": "dft", "known_error": "On metals of V to Ni other than oxides and halides in our tests, it told rightly whether a magnet has a net moment or is an antiferromagnet in 82 of 96, made strong magnets' net moments 14% too large on average, and gave moments to 13 of 22 that have no magnetic order. Its competing phases and elements may have used any of our builds. Put on one zero, their energies agreed within 0.13 meV per atom in nine of ten, but about one magnetic run in fifty ended in another state."}, "notes": ["The moments are spins alone, and a site's is that within a sphere whose radius is about 0.4 of its atom's shortest bond.", "A label such as Rh2 counts that element's sites, in the structure's order.", "The polarisation is averaged over about 0.1 eV.", "Moments that are too large can reverse the polarisation's sign, as they do in iron.", "In our tests r²SCAN made most magnetic metals' net moments too large, a few by over half. A weak moment can be several times too large, and even a large one may not be real."], "caution": "Some of these results are doubtful; see the notes after them.", "structure": {"cell": {"a": 2.987, "c": 15.008}, "sites": [["Mn", "1a", 0, 0, 0], ["Rh", "1d", 0.5, 0.5, 0.5], ["Rh", "2h", 0.5, 0.5, 0.1066], ["Rh", "2h", 0.5, 0.5, 0.3029], ["Al", "2g", 0, 0, 0.1994], ["Al", "2g", 0, 0, 0.4001]], "relaxed_in": "r²SCAN", "starting_structure": "a calculated one from the Alexandria database"}, "values": {"magnetic_order": "ferromagnetic", "kind_of_order_is_decided_in_this_method": true, "net_moment_μB_per_formula_unit": 4.69, "magnetisation_T": 0.41, "site_moments_μB": {"Mn": 3.99, "Rh2": 0.34}, "spin_polarisation_at_fermi_level_percent": 10, "list_of_orders": [{"order": "spins opposed in none of the Mn–Mn pairs at 2.99 Å and all at 15.01 Å", "energy_meV_per_magnetic_atom": -5.7}, {"order": "parallel spins", "energy_meV_per_magnetic_atom": 0}, {"order": "spins opposed in all of the Mn–Mn pairs at 2.99 Å and none at 15.01 Å", "energy_meV_per_magnetic_atom": 15.7}, {"order": "spins opposed in all of the Mn–Mn pairs at 2.99 Å and all at 15.01 Å", "energy_meV_per_magnetic_atom": 21}]}, "ground_state": {"method": "r²SCAN", "program": "dft", "energy_above_hull_meV_per_atom": 11}, "notes_on_the_results": {"notes": ["By their coarse meshes of k-points, the list's energies can be several meV off.", "This is the lowest state found from nine collinear starts. The list's distances and energies, per Mn, are from rougher runs with fewer k-points, on the structure relaxed from parallel spins. With the full k-points, and relaxed only where that promised a gain, the best other state lies 9.5 meV per Mn higher. The list leaves out further states, from +22 up."]}}